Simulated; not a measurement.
{"formula": "BaPdPtGe2", "space_group": "I-4m2", "property": "optical response and colour of a metal", "method": {"name": "r²SCAN", "program": "dft", "known_error": "In our tests on 21 metals, its reflectance near 633 nm missed the measured one by 4 percentage points in the median, but by 19 to 28 in copper, TiN and AuAl₂, and in an earlier test by 38 in VN."}, "notes": ["The spectrum is that of independent particles, without local fields or spin–orbit coupling. The free electrons' damping isn't calculated, but taken as 0.1 eV. The transitions between bands are smeared by 0.1 eV, and their lifetimes, which would smooth peaks and dips, are left out.", "A reflectance is a flat surface's at normal incidence, and the colour is that of its mirror reflection in daylight. They and ε are means over polarisations. The film is free-standing and has that mean ε, and the sunlight is AM1.5G. The sphere is far smaller than the wavelength, and a value for a range is a mean over photon energy.", "The lowest plasmon is taken as the first energy at which ε₁ rises through zero with an ε₂ under 2, or under 5 if that zero is sharp. The strongest peak of energy loss can lie far higher. Over 8 eV ε₁ often grazes zero, so the plasmon can be many eV wide, and another zero could have counted. Its energy hasn't been tested against measurement."], "values": {"unscreened_plasma_energy_of_free_electrons_eV": 4.67, "least_unscreened_plasma_energy_over_polarisations_eV": 3.48, "polarisation_of_plasmon_and_onset": "across c", "lowest_plasmon_eV": 12.0, "interband_onset_eV": null, "reflectance_percent": {"450 nm": 37, "550 nm": 55, "633 nm": 63, "650 nm": 61}, "permittivity_at_633_nm": {"ε1": -8.4, "ε2": 18}, "interband_ε2": {"0.5 eV": 34, "0.75 eV": 16, "1 eV": 10, "1.25 eV": 12, "1.5 eV": 22, "2 eV": 16, "3 eV": 6.1, "5 eV": 6.3}, "plasmonic_quality_−ε1/ε2_at_633_nm": 0.46, "colour_CIELAB": {"L*": 80, "a*": 0, "b*": 20, "C*": 20}, "sunlight_absorbed_by_an_opaque_piece_percent": 44, "daylight_through_a_10_nm_film_percent": 39, "width_of_hyperbolic_range_eV": 0.0, "absorption_of_a_small_sphere_in_water_um2_per_um3": {"400 to 700 nm": 28, "700 to 1350 nm": 7.5}, "mean_interband_ε2_from_800_to_2500_nm": 17}, "structure": {"cell": {"a": 4.441, "c": 11.349}, "sites": [["Ba", "2a", 0, 0, 0], ["Pd", "2c", 0, 0.5, 0.25], ["Pt", "2d", 0, 0.5, 0.75], ["Ge", "4e", 0, 0, 0.3522]], "relaxed_in": "r²SCAN", "starting_structure": "a calculated one from the Alexandria database"}, "ground_state": {"method": "r²SCAN", "program": "dft", "energy_above_hull_meV_per_atom": 42, "magnetic_order": "none"}, "notes_on_the_results": {"notes": ["The free electrons' plasma energy is 4.67 eV (5.2 across c and 3.5 along c). The plasmon is given for light polarised across c, where the crystal conducts best. That polarisation's ε₁ first rises through zero at 1.36 eV, but with an ε₂ of 12 that is too damped to count as a plasmon. The lowest zero that is sharp, or has little loss, is the plasmon at 12.00 eV. By axis, the lowest plasmons are: none under 8 eV (a zero at 1.36 eV is too damped) across c and 2.85 eV (a zero at 0.92 eV is too damped) along c.", "Up to 8 eV, the mean ε₂ of the transitions between bands has a local peak of 23 at 1.6 eV. For light polarised across c, the ε₂ of the transitions between bands is already over 1 at 0.3 eV, the lowest energy that is looked at, so no onset is given. A clear window, in which it stays under 1 just above the plasmon, is looked for only where the plasmon lies under 5 eV.", "At 633 nm, depending on the polarisation, it reflects 61% across c and 67% along c, a contrast of 6 points.", "Between 0.5 and 5 eV, a small sphere of it in water absorbs with its most prominent peak at 2.63 eV, where its cross-section for each volume is 46 μm² per μm³ and ε is −2.4 + 3.6i for the polarisation that absorbs most. The sphere's plasmon needs ε₁ near −3.5 and a small ε₂.", "From 7.40 eV to 8 eV, the highest that is looked at, ε₁ is negative for one polarisation and positive for another, and that is the widest of several such stretches. But to count as hyperbolic it has to be larger in size than ε₂ in both, and no such range is 0.05 eV wide. Within that stretch it comes nearest at 7.78 eV, where ε is −0.64 + 4.8i across c and 0.62 + 4.7i along c."]}, "run_times": {"this_property": ["r²SCAN single point with independent-particle optics (5 atoms, 512 k-points, 87 bands, k·p interpolation between the k-points): 69 s on 4 vCPUs (AMD EPYC)."]}}